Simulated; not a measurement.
{"formula": "Cu4CoS4", "space_group": "I-42m", "property": "Bader charges", "method": {"name": "r²SCAN, with Bader's analysis of the density", "program": "our DFT code", "known_error": "In our tests on over 100 crystals, our DFT code's and VASP's mean charges of an element differed by 0.01 e in the median, and by about 0.3 e at most, in perchlorates, where our DFT code's match a calculation with all the electrons."}, "notes": ["A Bader charge is not an oxidation state: in a salt it's usually smaller, and in an alloy it also counts how the atoms share the space.", "Our own script averages the atoms' charges, and gives any maximum of the density on a bond between two like atoms of a non-metal or metalloid to those atoms.", "Electrons between the atoms, as in an electride, count as an atom's unless the density has a maximum there.", "The remaining notes are on the crystal's structure and ground state.", "r²SCAN can give a metal moments that are too large, or that the real one lacks, and can choose the wrong order."], "caution": "The crystal's structure or ground state is in some doubt; see the notes after the results.", "values": {"mean_charges_e": {"Cu": 0.59, "Co": 0.79, "S": -0.79}, "mean_basin_volumes_Å3": {"Cu": 12.7, "Co": 10.6, "S": 21.5}}, "structure": {"cell": {"a": 5.27, "c": 10.622}, "sites": [["Cu", "4c", 0, 0.5, 0], ["Cu", "4e", 0, 0, 0.2486], ["Co", "2a", 0, 0, 0], ["S", "8i", 0.2494, 0.2494, 0.1246]], "relaxed_in": "r²SCAN", "starting_structure": "a calculated one from the Alexandria database"}, "ground_state": {"method": "r²SCAN", "program": "our DFT code", "energy_above_hull_meV_per_atom": 36, "magnetic_order": "antiferromagnetic"}, "notes_on_the_results": {"notes": ["The remaining notes are on the crystal's structure and ground state.", "In its magnetic order, a distortion strains the crystal by up to 0.4% and shifts atoms by up to 0.01 Å, which is averaged out in the structure that is given.", "The ground state's bands, in r²SCAN, touch or overlap only slightly, and that functional can close a real gap."]}, "run_times": {"this_property": ["Our DFT code, r²SCAN single point with Bader charges (18 atoms, 300 k-points, spin-polarised): 2.9 min on 16 vCPUs (AMD EPYC)."]}}